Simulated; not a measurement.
{"formula": "SmSF", "space_group": "P4/nmm", "property": "Seebeck coefficient against doping and temperature", "of": {"carriers": "holes"}, "method": {"name": "Boltzmann equation at a constant relaxation time, on HSE06's bands without spin–orbit coupling, as our own script fitted them to its levels and r²SCAN's", "program": "Our DFT code and BoltzTraP2 26.3.1", "known_error": "In our only tests with gaps over 1 eV in r²SCAN, on three oxides and TiCoSb, whose gaps reach 2.2 eV, it fell short of all 14 measured coefficients, typically by a third. Those tests were with spin–orbit coupling."}, "notes": ["BoltzTraP2 interpolated the bands from 222 k-points that symmetry leaves distinct, and misses further points near the edges by about 3 meV.", "Each mass is that of one parabolic band with as many holes and the same conductivity or Seebeck coefficient.", "While one sign of carrier conducts, the coefficient depends on how the relaxation time changes with energy, and not on its length. The second set of values has scattering in proportion to the density of states, which in doped crystals missed measurements by more, nearly always falling short, and sometimes had the wrong sign.", "The highest power factor is sought among the dopings of 10¹⁷ to 10²¹ per cm³ that give the coefficient the carriers' own sign, and leave the Fermi level within 0.5 eV of the gap.", "Doping only moves the Fermi level in the static crystal's bands, which is crude at 10²¹ per cm³. Phonon drag and polarons are left out, and whether the crystal can be so doped or so heated isn't calculated.", "The remaining notes are on the crystal's structure and ground state.", "Sm is calculated as trivalent, with its 4f electrons held in the core, so their moment and levels are left out. Its PAW file is pslibrary's, regenerated with an added f projector that was set by agreement with VASP.", "Sm's empty 4f level may really lie below the conduction band, and narrow the gap.", "The gap in r²SCAN is typically 20 to 30% too narrow, by our tests."], "caution": "Some of these results are doubtful; see the notes after them.", "structure": {"origin_choice": 2, "cell": {"a": 3.875, "c": 6.878}, "sites": [["Sm", "2c", 0.25, 0.25, 0.2274], ["S", "2c", 0.25, 0.25, 0.6473], ["F", "2a", 0.75, 0.25, 0]], "relaxed_in": "r²SCAN", "starting_structure": "a measured one from the Crystallography Open Database"}, "values": {"net_doping_per_cm3": [1e+18, 1e+19, 1e+20, 1e+21], "seebeck_coefficient_microvolt_per_K": {"300 K": [572, 375, 186, 39], "600 K": [651, 453, 258, 93], "900 K": [707, 509, 313, 140]}, "seebeck_coefficient_with_scattering_by_density_of_states_microvolt_per_K": {"300 K": [520, 325, 150, -21], "600 K": [604, 406, 212, 24], "900 K": [648, 450, 253, 66]}, "seebeck_coefficient_by_axis_microvolt_per_K": {"a": {"300 K": [573, 376, 187, 35], "600 K": [650, 451, 255, 87], "900 K": [703, 505, 309, 136]}, "c": {"300 K": [533, 336, 153, 170], "600 K": [720, 524, 342, 199], "900 K": [799, 601, 406, 209]}}, "conductivity_over_relaxation_time_1e18_per_ohm_m_s": {"300 K": [0.048, 0.48, 4.8, 37], "600 K": [0.043, 0.43, 4.3, 33], "900 K": [0.036, 0.36, 3.5, 29]}, "conductivity_over_relaxation_time_by_axis_1e18_per_ohm_m_s": {"a": {"300 K": [0.07, 0.7, 7.0, 53], "600 K": [0.064, 0.63, 6.2, 46], "900 K": [0.052, 0.52, 5.1, 41]}, "c": {"300 K": [0.0035, 0.034, 0.29, 3.8], "600 K": [0.0032, 0.032, 0.32, 4.9], "900 K": [0.0041, 0.041, 0.42, 5.2]}}, "fermi_level_below_the_valence_band_top_eV": {"300 K": [-0.11, -0.04, 0.03, 0.19], "600 K": [-0.27, -0.15, -0.02, 0.16], "900 K": [-0.46, -0.28, -0.09, 0.13]}, "conductivity_mass_in_electron_masses": {"300 K": [0.59, 0.59, 0.59, 0.77], "600 K": [0.65, 0.65, 0.66, 0.86], "900 K": [0.78, 0.78, 0.79, 0.98]}, "seebeck_mass_in_electron_masses": {"300 K": [1.8, 1.8, 1.8, 1.3], "600 K": [1.7, 1.7, 1.7, 1.7], "900 K": [1.7, 1.7, 1.7, 1.9]}, "highest_power_factor_over_relaxation_time_1e10_W_per_m_K2_s": {"300 K": 17, "600 K": 35, "900 K": 57}, "doping_at_that_power_factor_per_cm3": {"300 K": 2e+20, "600 K": 3e+20, "900 K": 8e+20}, "seebeck_coefficient_at_that_power_factor_microvolt_per_K": {"300 K": 151, "600 K": 165, "900 K": 152}, "gap_of_these_bands_eV": 2.14}, "ground_state": {"method": "r²SCAN", "program": "our DFT code", "energy_above_hull_meV_per_atom": 0, "magnetic_order_without_4f_moments": "none"}, "notes_on_the_results": {"notes": ["The bands are r²SCAN's, corrected by a fit to HSE06's own levels at 60 k-points. Near the edges the fit misses a point that is left out of it by about 6 meV, on average.", "The bands have a gap of 2.14 eV, against a gap of 1.65 eV in r²SCAN. The 4f electrons of Sm are held in the core. That leaves out their moments, which would scatter the carriers, and their levels, which may lie in the gap and trap them.", "Within 0.3 eV of their top, the valence bands have maxima at Γ (one valley, shared by 2 bands).", "These bands leave out spin–orbit coupling, which our DFT code can't give with the PAW files that we made to hold 4f in the core. It would change the coefficient wherever it splits or moves a band's edge, and may well split the holes', which several bands share. In VASP's r²SCAN, the bands have a gap of 1.57 eV with it, and a gap of 1.65 eV without.", "The values without an axis are for grains of all orientations side by side. It can conduct under 5% as well along c as it does at best, so the coefficient there is of little use."]}, "run_times": {"this_property": ["Our DFT code, r²SCAN single point with band energies, 8 runs (6 atoms, 100 k-points): from 4 s (bands at 18 k-points) to 9 s (bands at 84 k-points) on 4 vCPUs (AMD EPYC), summing to 52 s.", "Gaussian-process model of a hybrid's correction to the bands, 3 runs: 1 to 2 s each on 4 vCPUs (AMD EPYC), summing to 4 s.", "Our DFT code, HSE06 single point with band energies, 2 runs (6 atoms, 75 k-points, light settings): 80 s (bands at 20 k-points) and 1.8 min (bands at 28 k-points) on 16 vCPUs (AMD EPYC).", "BoltzTraP2, band interpolation and Boltzmann transport (6 atoms, 5 bands, 222 irreducible k-points): 14 s on 4 vCPUs (AMD EPYC).", "BoltzTraP2, band interpolation and search for valleys (6 atoms, 5 bands, 222 irreducible k-points): 11 s on 4 vCPUs (Intel Xeon).", "Together these used 56 vCPU-minutes."]}}